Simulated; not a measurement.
{"material": "amorphous In₅₀Zn₃₀Si₁₃Al₇ oxide", "family": "amorphous oxide semiconductors", "design": {"base": "In", "second": "Si", "second_percent": 13, "third": "Zn", "third_percent": 30, "fourth": "Al", "fourth_percent": 7}, "nominal_atomic_percent": {"Al": 2.9, "In": 20.7, "O": 58.59, "Si": 5.38, "Zn": 12.42}, "method": "One cell of this glass, which learned potentials quenched from the melt and DFT then relaxed. One cell's values scatter about the glass's. Springs kept the hot anions from pairing. So fast a quench leaves more disorder than a real glass has, and the composition may really crystallise or unmix. VASP then calculated the cells in r²SCAN+rVV10 at one k-point, without spin. A cell counts as relaxed if no force is over 0.15 eV/Å. A learned potential proposes how the ions follow a strain or a field, and directions in which it slides are pinned. That can leave one cell's modulus a fifth too high. The moduli are Voigt's averages, an upper bound. Neighbours are counted within 1.32 times the cation's usual distance to its three nearest anions, and their means are over the cations. The mean bond length averages each kind of bond's median. The formation energy is from the elements' crystals and molecules, whose runs had their own cutoff and k-meshes, with no correction. The electrons' responses are plain r²SCAN's. The spectrum is of independent electrons on a finer mesh, with the empty bands raised by HSE06's shift. Tauc's line is fitted where α is 30,000 to 200,000 per cm, and no gap is given where it ends well below the cells' lowest transitions. The index is at 633 nm, from ε∞ in a finite field, with that spectrum's dispersion.", "check_against_measurements": {"summary": "Against measurements on dense films and bulk glasses of oxides and oxynitrides, this method's mean error, and its root-mean-square error in a change, were: density 1% low and 5% (45 cases); Young's modulus 18% low and 21% (29 cases); index 1% high and 3% (34 cases); dielectric constant κ 3% low and 37% (76 cases); Tauc gap 13% low and 23% (31 cases, and 1 with no value). Over amorphous materials of all sorts, they were 1% high and 2% for 50 bond lengths, and 1% high and 13% for 53 coordination numbers. No formation energy or thermal conductivity was compared.", "properties": {"density": {"bar": "met", "least_change_taken_as_resolved": "12%"}, "Young's modulus": {"bar": "missed, with an error in a change of 21% (23% among films), against a bar of 11% and 64% for predicting no change", "least_change_taken_as_resolved": "26%"}, "refractive index": {"bar": "missed, with an error in a change of 4.1% among films, against a bar of 3.5% and 19% for predicting no change", "least_change_taken_as_resolved": "7%"}, "dielectric constant κ": {"bar": "missed, with an error in a change of 37% (45% among films), against a bar of 15% and 90% for predicting no change", "least_change_taken_as_resolved": "57%"}, "mean bond length": {"bar": "missed, with an error in a change of 2.7% among films, against a bar of 2% and 22% for predicting no change", "least_change_taken_as_resolved": "4%"}, "mean coordination number": {"bar": "missed, with an error in a change of 13% (15% among films), against a bar of 10% and 69% for predicting no change", "least_change_taken_as_resolved": "17%"}}}, "atoms_in_the_cell": {"Al": 3, "In": 21, "O": 60, "Si": 6, "Zn": 12}, "density_g_per_cm3": 5.834, "youngs_modulus_gpa": 104.592, "mean_coordination": 4.952, "mean_bond_length_angstrom": 2.028, "formation_energy_ev_per_atom": -2.044, "bulk_modulus_gpa": 96.875, "shear_modulus_gpa": 39.616, "failures": [], "structure_from_the_learned_potential": {"cubic_cell_side_angstrom": 10.811, "positions_angstrom": {"Al": [[10.201, 4.661, 6.826], [3.638, 9.271, 1.353], [4.112, 1.998, 8.056]], "In": [[5.978, 7.195, 4.031], [9.298, 1.306, 6.771], [8.95, 4.461, 4.129], [5.156, 0.864, 2.502], [8.854, 7.591, 2.43], [5.922, 4.222, 2.851], [2.525, 6.794, 0.001], [2.069, 3.186, 3.089], [9.863, 3.359, 9.72], [1.708, 1.209, 10.384], [7.486, 9.739, 4.884], [3.833, 3.43, 0.531], [6.207, 8.29, 0.835], [5.01, 7.902, 7.022], [1.859, 6.971, 7.036], [7.511, 5.928, 7.261], [2.916, 6.924, 3.266], [0.215, 9.395, 8.487], [9.804, 6.648, 10.153], [4.133, 4.827, 5.61], [1.694, 2.396, 6.222]], "O": [[7.328, 1.858, 6.354], [4.233, 8.08, 10.679], [9.342, 5.244, 8.509], [0.16, 4.783, 0.035], [9.546, 9.303, 1.384], [0.806, 7.68, 10.001], [10.337, 5.757, 5.31], [9.214, 0.016, 4.658], [6.502, 1.799, 1.042], [7.2, 8.701, 2.951], [8.721, 1.995, 8.694], [9.215, 8.38, 8.926], [5.687, 8.859, 5.299], [2.003, 9.774, 4.926], [5.784, 1.559, 8.722], [7.572, 5.869, 3.312], [8.303, 3.639, 0.322], [1.01, 5.137, 7.486], [0.84, 2.607, 9.061], [0.014, 10.8, 6.94], [6.485, 4.698, 8.761], [0.041, 10.662, 10.148], [7.771, 6.897, 0.374], [5.746, 6.118, 6.097], [4.262, 2.767, 2.542], [9.081, 1.277, 1.333], [10.078, 8.155, 4.12], [2.616, 1.135, 7.523], [4.564, 9.803, 7.803], [3.773, 3.715, 7.544], [3.692, 6.728, 8.103], [3.614, 2.025, 9.83], [5.465, 4.717, 0.883], [8.282, 7.458, 5.886], [6.309, 0.811, 4.203], [3.135, 4.975, 10.074], [10.641, 4.084, 2.803], [2.179, 8.131, 1.701], [1.905, 2.633, 1.131], [8.449, 4.381, 6.203], [3.398, 10.52, 2.769], [7.75, 10.016, 7.324], [4.663, 8.02, 2.428], [4.825, 1.418, 6.316], [1.89, 1.44, 4.269], [1.954, 5.373, 1.983], [0.018, 7.974, 6.587], [2.6, 10.152, 0.066], [4.58, 5.607, 3.626], [5.722, 3.438, 4.863], [5.239, 10.236, 0.956], [7.794, 3.106, 2.893], [3.029, 6.863, 5.33], [10.541, 2.968, 6.247], [2.37, 3.943, 4.978], [7.31, 9.833, 9.975], [6.743, 7.708, 8.351], [10.347, 6.517, 1.603], [0.798, 10.543, 2.611], [2.129, 8.933, 7.885]], "Si": [[9.838, 7.302, 5.475], [0.338, 5.11, 1.639], [2.028, 10.763, 3.621], [7.74, 8.972, 8.602], [6.037, 1.945, 5.369], [7.966, 2.446, 1.397]], "Zn": [[7.117, 2.92, 8.214], [6.057, 0.15, 7.39], [5.935, 0.603, 10.353], [0.038, 9.746, 5.296], [4.607, 5.161, 8.704], [1.966, 4.115, 8.796], [9.69, 0.007, 2.748], [7.009, 5.122, 10.67], [0.7, 9.293, 0.911], [3.45, 9.296, 9.318], [9.017, 10.587, 10.793], [2.893, 10.261, 6.623]]}}, "structure_relaxed_by_dft": {"cubic_cell_side_angstrom": 10.783, "positions_angstrom": {"Al": [[10.161, 4.648, 6.815], [3.63, 9.247, 1.356], [4.106, 1.99, 8.04]], "In": [[5.961, 7.181, 4.027], [9.264, 1.293, 6.745], [8.926, 4.422, 4.133], [5.151, 0.87, 2.493], [8.828, 7.561, 2.416], [5.906, 4.225, 2.848], [2.539, 6.78, 10.768], [2.053, 3.168, 3.097], [9.848, 3.348, 9.698], [1.705, 1.197, 10.341], [7.462, 9.723, 4.87], [3.816, 3.41, 0.549], [6.206, 8.295, 0.827], [4.964, 7.876, 7.001], [1.843, 6.956, 7.036], [7.483, 5.926, 7.247], [2.905, 6.912, 3.271], [0.218, 9.382, 8.443], [9.783, 6.64, 10.132], [4.113, 4.806, 5.615], [1.658, 2.353, 6.231]], "O": [[7.295, 1.845, 6.348], [4.242, 8.063, 10.65], [9.322, 5.236, 8.489], [0.175, 4.77, 0.03], [9.51, 9.269, 1.358], [0.814, 7.662, 9.961], [10.301, 5.74, 5.3], [9.188, 0.033, 4.638], [6.488, 1.798, 1.033], [7.183, 8.695, 2.943], [8.706, 1.981, 8.675], [9.195, 8.361, 8.9], [5.664, 8.849, 5.294], [2.01, 9.711, 4.899], [5.778, 1.563, 8.678], [7.556, 5.854, 3.311], [8.293, 3.644, 0.326], [0.998, 5.121, 7.463], [0.844, 2.599, 9.017], [0.048, 0.019, 6.9], [6.479, 4.697, 8.743], [0.037, 10.642, 10.102], [7.763, 6.888, 0.376], [5.724, 6.106, 6.086], [4.246, 2.762, 2.556], [9.074, 1.281, 1.315], [10.063, 8.134, 4.097], [2.612, 1.115, 7.536], [4.568, 9.783, 7.785], [3.77, 3.707, 7.546], [3.667, 6.704, 8.115], [3.634, 1.992, 9.828], [5.45, 4.7, 0.877], [8.248, 7.452, 5.856], [6.294, 0.805, 4.196], [3.126, 4.948, 10.068], [10.611, 4.059, 2.801], [2.175, 8.098, 1.697], [1.89, 2.603, 1.133], [8.406, 4.37, 6.2], [3.394, 10.503, 2.754], [7.757, 9.999, 7.291], [4.652, 8.002, 2.423], [4.786, 1.421, 6.289], [1.863, 1.415, 4.274], [1.962, 5.339, 1.998], [0.005, 7.965, 6.574], [2.588, 10.118, 0.069], [4.555, 5.594, 3.626], [5.711, 3.444, 4.858], [5.226, 10.216, 0.951], [7.774, 3.09, 2.894], [3.026, 6.853, 5.341], [10.488, 2.962, 6.208], [2.36, 3.906, 4.992], [7.278, 9.815, 9.94], [6.715, 7.698, 8.32], [10.338, 6.5, 1.6], [0.795, 10.497, 2.592], [2.134, 8.914, 7.858]], "Si": [[9.808, 7.288, 5.454], [0.348, 5.086, 1.639], [2.023, 10.72, 3.606], [7.719, 8.954, 8.573], [6.009, 1.944, 5.354], [7.952, 2.446, 1.392]], "Zn": [[7.108, 2.927, 8.179], [6.051, 0.147, 7.356], [5.88, 0.616, 10.313], [0.04, 9.734, 5.257], [4.603, 5.145, 8.717], [1.974, 4.111, 8.762], [9.664, 0.001, 2.723], [6.997, 5.119, 10.641], [0.697, 9.255, 0.884], [3.451, 9.289, 9.294], [8.986, 10.57, 10.744], [2.895, 10.236, 6.592]]}}, "run_times": ["melt and quench on the learned potential PET-MAD-S 1.6 (with VASP's single points, to correct its pressure), 6 runs (101 to 102 atoms): 2,308 to 4,334 s each on 16 vCPUs (AMD EPYC, Intel Xeon).", "r²SCAN+rVV10 relaxation in VASP, 6 runs (101 to 102 atoms): 610 to 10,409 s each on 16 vCPUs (AMD EPYC, Intel Xeon).", "r²SCAN response to a field in VASP, 4 runs (101 to 102 atoms): 1,268 to 3,708 s each on 16 vCPUs (AMD EPYC, Intel Xeon).", "r²SCAN+rVV10 force constants in VASP, 4 runs (101 to 102 atoms): 1,774 to 2,190 s each on 16 vCPUs (AMD EPYC, Intel Xeon).", "r²SCAN+rVV10 elastic constants in VASP, 6 runs (101 to 102 atoms): 3,068 to 4,003 s each on 16 vCPUs (AMD EPYC).", "HSE06 levels in VASP, 4 runs (101 to 102 atoms): 181 to 454 s each on 16 vCPUs (AMD EPYC, Intel Xeon).", "r²SCAN optical spectrum in VASP, 4 runs (101 to 102 atoms): 1,340 to 1,937 s each on 16 vCPUs (AMD EPYC, Intel Xeon)."]}